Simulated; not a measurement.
{"formula": "K3PaSn2S6", "space_group": "C2/m", "property": "point defect", "of": {"defect": "S vacancy", "site": ["S", "4i", 0.2609, 0, 0.7071]}, "method": {"name": "DD-RSH-CAM supercell at one k-point, with the atoms held where r²SCAN+rVV10 left them after a search in PBEsol, and corrected for its size", "program": "VASP 6.6.1, with our DFT code for the band gap and the permittivities, and pydefect 0.10.1 for the correction", "known_error": "Seven anion vacancies' levels were 0.2 eV from measured ones on average."}, "notes": ["Charges from +2 to −2 were calculated, in a supercell of 48 atoms whose images lie 11.2 Å apart. There, at one mean-value k-point, away from Γ, VASP relaxed twelve defect structures with PBEsol, and then, with r²SCAN+rVV10, the best at each charge that the defect held. A relaxation stops, often at its first step in the second functional, once it is predicted to gain under 4 meV more in the first or 8 meV in the second, and that gain is counted. One that runs out of steps may have up to 50 meV left. The size correction (after Kumagai and Oba) uses a static permittivity of 7 to 42 by axis. Of two sites it is on the one that is lowest at a charge of +2, by 0.08 eV in PBEsol. Its other charges were started only there, and on another site its levels may differ.", "The remaining notes are on the crystal's structure and ground state.", "Few compounds of Pa have been made, so a missing competing phase is likelier than usual.", "The gap in r²SCAN+rVV10 is typically 20 to 30% too narrow, by our tests.", "With spin–orbit coupling a gap in r²SCAN+rVV10 is usually too narrow, so it needn't be nearer the real one than the gap without."], "caution": "Some of these results are doubtful; see the notes after them.", "structure": {"cell": {"a": 7.24, "b": 12.52, "c": 7.479, "beta": 108.74}, "sites": [["K", "2a", 0, 0, 0], ["K", "4g", 0, 0.3246, 0], ["Pa", "2d", 0, 0.5, 0.5], ["Sn", "4h", 0, 0.1653, 0.5], ["S", "4i", 0.2609, 0, 0.7071], ["S", "8j", 0.2228, 0.3454, 0.7049]], "relaxed_in": "r²SCAN+rVV10", "starting_structure": "a calculated one from the Alexandria database"}, "values": {"host_band_gap_eV": 2.65, "stable_charges": null, "transition_levels": [{"charges": "+2/+1", "above_valence_band_eV": 0.62, "below_conduction_band_eV": 2.03}, {"charges": "+1/-1", "above_valence_band_eV": null, "below_conduction_band_eV": null}]}, "ground_state": {"method": "r²SCAN+rVV10", "program": "our DFT code", "energy_above_hull_meV_per_atom": 0, "magnetic_order": "none"}, "notes_on_the_results": {"notes": ["VASP then ran DD-RSH-CAM on four of the defect's structures and on the perfect cell, with the atoms held. Those are the states that were stable in r²SCAN or might become so, and the hybrid hasn't tested any other charge. The valence-band top is the perfect cell's highest level, moved by r²SCAN's step from its k-point to the true top, and the gap of 2.7 eV is DD-RSH-CAM's by our DFT code. These values leave out spin–orbit coupling, which narrows the ground state's gap by 0.16 eV. DD-RSH-CAM's share of exact exchange falls from 100% at short range to 16% at long range, which is the inverse of the crystal's electronic permittivity, and is half way between at 0.4 Å. Where a band edge is made of f levels, DD-RSH-CAM's gap can be far too wide. In our tests of CeO₂ and ThO₂, whose f shells are empty, it is 5.0 and 7.3 eV, where HSE06 gives 3.6 and 6.1.", "The study in r²SCAN has these doubts. At a charge of −1, but for the move of the conduction-band bottom to HSE06's, electrons are bound hardly more deeply than in the perfect crystal, if at all, and may lie on the host. So that charge isn't counted. Whether a charge more negative than +1 is stable isn't known, since that turns on an energy that this method can't give. The hybrid ran only on its structures, so a level beside a charge of −1 isn't settled here either.", "At a charge of 0 it was run only without spin, between two states that have spin. So a lower state there may have been missed, and the level that skips it isn't settled.", "As the Fermi level rises through the gap, the defect's charge seems to go from +2 to +1, then −1. (+2/+1) lies 0.62 eV above the valence-band top and 2.03 eV below the conduction-band bottom. (+1/−1) isn't settled, and came out 1.33 eV above the valence-band top and 1.32 eV below the conduction-band bottom. It takes more than one electron at once (negative U), and there the charge 0 lies 0.48 eV higher.", "Counting from the valence-band top, the study from r²SCAN+rVV10's energies, in HSE06's gap of 2.1 eV, has (+2/+1) at 0.79 eV; (+1/−1) at 1.20 eV. That puts (+2/+1) 1.27 eV and (+1/−1) 0.86 eV below HSE06's conduction-band bottom. Not all of that study's levels are settled.", "At a charge of +2, its nearest Pa (at first 2.67 Å away) moves about 0.25 Å outwards, its 2 nearest Sn (at first 2.89 Å away) move about 0.15 Å outwards, and its 2 nearest K (at first 3.19 Å away) move about 0.05 Å outwards. At a charge of +1, with one unpaired electron and 93% of the atoms' spin on one Pa, its nearest Pa (at first 2.67 Å away) moves about 0.2 Å outwards, its 2 nearest Sn (at first 2.89 Å away) move about 0.1 Å outwards, and its 2 nearest K (at first 3.19 Å away) move by under 0.05 Å on average. At a charge of −1, with one unpaired electron and 94% of the atoms' spin on one Pa, its nearest Pa (at first 2.67 Å away) moves about 0.15 Å outwards, its 2 nearest Sn (at first 2.89 Å away) move about 0.3 Å inwards, and its 2 nearest K (at first 3.19 Å away) move by under 0.05 Å on average.", "Much of the conduction-band bottom lies on Pa, whose 5f levels r²SCAN+rVV10 misplaces, so the defect's levels are less sure than usual."]}, "run_times": {"this_property": ["Our DFT code, r²SCAN DFPT permittivity and Born charges with their ground state (12 atoms, 84 k-points, 128-point k-mesh for the field's response in a reduced basis, 1,152-point k-mesh for the sum of the electric susceptibility): 3.5 min on 16 vCPUs (Intel Xeon).", "Our DFT code, RPA@r²SCAN dielectric matrix at one q-point with its ground state (12 atoms, 3 k-points, 1,339 empty bands, 150 eV screening cutoff): 30 s on 16 vCPUs (Intel Xeon).", "Our DFT code, DD-RSH-CAM single point (12 atoms, 60 k-points): 4.7 min on 16 vCPUs (Intel Xeon).", "Our DFT code, DD-RSH-CAM's screened stand-in single point with band energies (12 atoms, 60 k-points, bands at 4 k-points): 4.2 min on 16 vCPUs (Intel Xeon).", "Our DFT code, r²SCAN single point, 2 runs (12 atoms): 7 s (30 k-points) and 18 s (5×5×5 k-mesh) on 4 vCPUs (AMD EPYC).", "Our DFT code, r²SCAN single point with band energies, 2 runs (12 atoms, 30 k-points): 7 s (bands at 56 k-points) and 9 s (bands at 77 k-points) on 16 vCPUs (AMD EPYC).", "Our DFT code, r²SCAN single point with band energies (12 atoms, 63 k-points, bands at 4 k-points): 15 s on 4 vCPUs (AMD EPYC).", "Our DFT code, HSE06 single point with band energies (12 atoms, 60 k-points, bands at 4 k-points): 3.3 min on 16 vCPUs (Intel Xeon).", "Our DFT code, r²SCAN DFPT Γ-point phonons, permittivity and Born charges with their ground state (12 atoms, 84 k-points, 128-point k-mesh for the field's response in a reduced basis, 1,152-point k-mesh for the sum of the electric susceptibility): 14 min on 16 vCPUs (AMD EPYC).", "pydefect, finite-size charge corrections, 16 runs: 2 to 3 s each on 4 vCPUs (AMD EPYC), summing to 34 s.", "Its runs, timed or not, include those on the perfect crystal, and the semilocal search for the defect's structures."]}}